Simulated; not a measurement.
{"formula": "K3Ag3As2", "space_group": "R-3m", "property": "infrared spectrum", "method": {"name": "r²SCAN+rVV10, from the harmonic vibrations at Γ and the Born charges, with the response to a field in r²SCAN", "program": "dft", "known_error": "In our tests of r²SCAN on 200 measured infrared and Raman lines of 41 crystals, half of the frequencies were within 1.6% and nine in ten within 7%, soft ones worst, but no intensity was compared with a measurement."}, "notes": ["Only a few kinds of bond are examined in naming a mode's motion, so it may also stretch others.", "The lines are at their harmonic, transverse frequencies. Stability away from Γ wasn't calculated. Intensities are areas, averaged over directions and for a mole of the formula as it's written. A relative one has the largest as 100, and is null where symmetry forbids the line. Brackets give the direction of the field that is absorbed. Only the main shares of the kinetic energy are given.", "The remaining notes are on the crystal's structure and ground state.", "The gap in r²SCAN+rVV10 is typically 20 to 30% too narrow, by our tests."], "values": {"infrared_active_lines": 9, "strongest_line_cm-1": 189, "its_intensity_km_per_mol": 309, "total_intensity_km_per_mol": 765, "highest_polar_longitudinal_frequency_cm-1": 252, "lines": [{"frequency_cm-1": 65, "symmetry": "Eu (⊥ c)", "relative_intensity": 0, "raman_active": false, "kinetic_energy": "Ag 88%"}, {"frequency_cm-1": 72, "symmetry": "A1u", "relative_intensity": null, "raman_active": false, "kinetic_energy": "Ag 100%"}, {"frequency_cm-1": 75, "symmetry": "A2u (∥ c)", "relative_intensity": 25, "raman_active": false, "kinetic_energy": "K 94%"}, {"frequency_cm-1": 77, "symmetry": "Eu (⊥ c)", "relative_intensity": 38, "raman_active": false, "kinetic_energy": "K 86%"}, {"frequency_cm-1": 98, "symmetry": "Eu (⊥ c)", "relative_intensity": 6, "raman_active": false, "kinetic_energy": "Ag 77%, As 21%"}, {"frequency_cm-1": 102, "symmetry": "Eg", "relative_intensity": null, "raman_active": true, "kinetic_energy": "K 59%, As 41%"}, {"frequency_cm-1": 108, "symmetry": "A2u (∥ c)", "relative_intensity": 2, "raman_active": false, "kinetic_energy": "Ag 60%, K 34%"}, {"frequency_cm-1": 120, "symmetry": "A2u (∥ c)", "relative_intensity": 33, "raman_active": false, "kinetic_energy": "K 53%, Ag 28%, As 19%"}, {"frequency_cm-1": 129, "symmetry": "Eu (⊥ c)", "relative_intensity": 7, "raman_active": false, "kinetic_energy": "K 87%"}, {"frequency_cm-1": 131, "symmetry": "A1g", "relative_intensity": null, "raman_active": true, "kinetic_energy": "K 97%"}, {"frequency_cm-1": 146, "symmetry": "Eg", "relative_intensity": null, "raman_active": true, "kinetic_energy": "As 59%, K 41%"}, {"frequency_cm-1": 189, "symmetry": "Eu (⊥ c)", "relative_intensity": 100, "raman_active": false, "kinetic_energy": "Ag 56%, As 41%", "motion": "stretches Ag–As"}, {"frequency_cm-1": 198, "symmetry": "A1g", "relative_intensity": null, "raman_active": true, "kinetic_energy": "As 97%", "motion": "stretches Ag–As"}, {"frequency_cm-1": 242, "symmetry": "A2u (∥ c)", "relative_intensity": 36, "raman_active": false, "kinetic_energy": "Ag 54%, As 46%", "motion": "stretches Ag–As"}]}, "structure": {"cell": {"a": 5.909, "c": 21.313}, "sites": [["K", "3a", 0, 0, 0], ["K", "6c", 0, 0, 0.4089], ["Ag", "9d", 0.5, 0, 0.5], ["As", "6c", 0, 0, 0.2557]], "relaxed_in": "r²SCAN+rVV10", "starting_structure": "a measured one from the Crystallography Open Database"}, "ground_state": {"method": "r²SCAN+rVV10", "program": "dft", "energy_above_hull_meV_per_atom": 0, "magnetic_order": "none"}, "notes_on_the_results": {"notes": ["By symmetry, the optical modes are 2A1g + 2Eg, seen in Raman spectra alone; 4A2u + 5Eu, seen in infrared spectra alone; and A1u, seen in neither.", "The Born charges, as means over directions and each element's atoms, are 1.15 for K, 0.32 for Ag and −2.21 for As. A line's dipole needn't follow from the mean Born charges, since their principal values run from 0.99 to 1.58 for K and from −0.32 to 1.54 for Ag."]}, "run_times": {"this_property": ["r²SCAN+rVV10 finite-difference Γ-point phonons with their ground state (8 atoms, 128 k-points): 37 s on 16 vCPUs (AMD EPYC).", "r²SCAN DFPT permittivity and Born charges with their ground state (8 atoms, 128 k-points, further k-points of its own for the field's response): 22 s on 16 vCPUs (AMD EPYC).", "Together these used 16 vCPU-minutes."]}}